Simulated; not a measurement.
{"formula": "NdRhO3", "space_group": "Pnma", "property": "elastic stiffness", "method": {"name": "r²SCAN, from the stresses under strains of about 1% with the atoms relaxed, at 0 K", "program": "our DFT code", "known_error": "In our tests of r²SCAN on semiconductors and insulators without moments, the bulk modulus was typically 6% from the measured one (167 crystals), and the shear modulus 4%, mostly too high (57)."}, "notes": ["The constants are the independent ones, in Voigt's notation, with x along a and y in the plane of a and b.", "The first three moduli are a polycrystal's, as Hill's means of Reuss's and Voigt's bounds, and they give the sound speeds and the Debye temperature. The hydrostatic bulk modulus is a single crystal's, in the limit of zero pressure. The minimum conductivity is Cahill's estimate of what vibrations alone would carry in the same solid fully disordered, at high temperature, and isn't the crystal's.", "An elastically stable crystal can still have unstable vibrations.", "With 4f held in the core, any softening from those electrons' order or their response to a strain is left out. In our tests on 19 such crystals of trivalent lanthanides, eight of them elements, the bulk modulus was typically 4% from the measured one.", "The remaining notes are on the crystal's structure and ground state.", "Nd is calculated as trivalent, with its 4f electrons held in the core, so their moment and levels are left out. Its PAW file is pslibrary's, regenerated with an added f projector that was set by agreement with VASP."], "caution": "The crystal's structure or ground state is in some doubt; see the notes after the results.", "structure": {"cell": {"a": 5.825, "b": 7.792, "c": 5.367}, "sites": [["Nd", "4c", 0.0759, 0.25, 0.4755], ["Rh", "4a", 0, 0, 0], ["O", "4c", 0.4667, 0.25, 0.6086], ["O", "8d", 0.1965, 0.5525, 0.6859]], "relaxed_in": "r²SCAN", "starting_structure": "a measured one from the Crystallography Open Database"}, "values": {"bulk_modulus_GPa": 201, "shear_modulus_GPa": 70.5, "young_modulus_GPa": 189, "poisson_ratio": 0.34, "elastically_stable": true, "elastic_constants_GPa": {"C11": 296, "C12": 143, "C13": 193, "C22": 344, "C23": 132, "C33": 245, "C44": 47.7, "C55": 118, "C66": 80.9}, "density_g_per_cm3": 8.05, "hydrostatic_bulk_modulus_GPa": 199, "bulk_modulus_bounds_GPa": [199, 202], "shear_modulus_bounds_GPa": [64.0, 77.1], "universal_anisotropy_index": 1.0, "bulk_over_shear_modulus": 2.85, "young_moduli_along_x_y_z_GPa": [139, 263, 114], "linear_compressibilities_along_x_y_z_per_TPa": [1.06, 1.53, 2.42], "longitudinal_sound_speed_km_per_s": 6.05, "transverse_sound_speed_km_per_s": 2.96, "mean_sound_speed_km_per_s": 3.33, "debye_temperature_K": 430, "minimum_lattice_thermal_conductivity_W_per_m_K": 1.3}, "ground_state": {"method": "r²SCAN", "program": "our DFT code", "energy_above_hull_meV_per_atom": 0, "magnetic_order_without_4f_moments": "none"}, "notes_on_the_results": {"notes": ["The remaining notes are on the crystal's structure and ground state.", "In our tests on compounds of Rh, Ir, Pd, Pt or Au with oxygen or a halogen, so narrow a gap in r²SCAN was typically 45 to 65% narrower than HSE06's, which may itself be too wide."]}, "run_times": {"this_property": ["Our DFT code, r²SCAN relaxation in a fixed cell for the elastic constants, 6 runs (20 atoms, 240 k-points, 4 steps): 74 s to 2.4 min each on 4 vCPUs, summing to 11 min.", "Our DFT code, r²SCAN relaxation in a fixed cell for the elastic constants (20 atoms, 240 k-points, 2 steps): 18 s on 16 vCPUs (AMD EPYC).", "Together these used 48 vCPU-minutes."]}}